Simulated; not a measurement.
{"formula": "Bi3TiNbO9", "space_group": "P2_1", "property": "Bader charges", "method": {"name": "r²SCAN, with Bader's analysis of the density", "program": "our DFT code", "known_error": "In our tests on over 100 crystals, our DFT code's and VASP's mean charges of an element differed by 0.01 e in the median, and by about 0.3 e at most, in perchlorates, where our DFT code's match a calculation with all the electrons."}, "notes": ["Sites are numbered by element in the order of the structure's list, and are given only where an element's atoms differ by 0.05 e or more.", "A Bader charge is not an oxidation state: in a salt it's usually smaller, and in an alloy it also counts how the atoms share the space.", "Our own script averages the atoms' charges, and gives any maximum of the density on a bond between two like atoms of a non-metal or metalloid to those atoms.", "The values leave out spin–orbit coupling.", "The remaining notes are on the crystal's structure and ground state.", "With spin–orbit coupling a gap in r²SCAN is usually too narrow, so it needn't be nearer the real one than the gap without."], "values": {"mean_charges_e": {"Bi": 2.0, "Ti": 2.32, "Nb": 2.83, "O": -1.24}, "charges_of_unlike_sites_e": {"O1": -1.2, "O2": -1.25, "O3": -1.26, "O4": -1.23, "O5": -1.23, "O6": -1.31, "O7": -1.19, "O8": -1.25, "O9": -1.24}, "mean_basin_volumes_Å3": {"Bi": 17.9, "Ti": 7.1, "Nb": 9.2, "O": 13.0}}, "structure": {"cell": {"a": 5.398, "b": 5.459, "c": 12.936, "beta": 101.56}, "sites": [["Bi", "2a", 0.0239, -0.0077, 0.1], ["Bi", "2a", 0.2587, 1, 0.4989], ["Bi", "2a", 0.43, 0.9779, 0.8978], ["Ti", "2a", 0.333, 0.5506, 0.6745], ["Nb", "2a", 0.1662, 0.5527, 0.3247], ["O", "2a", 0.0331, 0.5564, 0.1819], ["O", "2a", 0.0304, 0.7925, 0.6309], ["O", "2a", 0.0959, 0.2942, 0.6327], ["O", "2a", 0.2386, 0.7611, -0.0006], ["O", "2a", 0.2602, 0.2611, -0.0001], ["O", "2a", 0.3257, 0.5961, 0.4998], ["O", "2a", 0.3404, 0.5723, 0.8134], ["O", "2a", 0.3676, 0.8733, 0.33], ["O", "2a", 0.4708, 0.3715, 0.3302]], "relaxed_in": "r²SCAN", "starting_structure": "a calculated one from the Materials Project"}, "ground_state": {"method": "r²SCAN", "program": "our DFT code", "energy_above_hull_meV_per_atom": 0, "magnetic_order": "none"}, "notes_on_the_results": {"notes": ["The remaining notes are on the crystal's structure and ground state.", "Without spin–orbit coupling, a wide gap in r²SCAN of an oxide of Bi is typically within about 10% of the measured edge of absorption."]}, "run_times": {"this_property": ["Our DFT code, r²SCAN single point with Bader charges (28 atoms, 112 k-points): 28 s on 16 vCPUs (AMD EPYC)."]}}